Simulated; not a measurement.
{"series": "Loss of an alkene from OEt in M(OMe)3(OEt), in the gas", "what_changes": "the central atom, M", "about": "These values are gathered from the members' own records, and the series may have further members that aren't given here. A pair of members is compared in the methods that have both. The methods disagree on it if two put it in opposite orders, each by more than any stated margin, and it's otherwise too close to tell if one is within that margin. Signs are counted likewise. A percentage is null where the mean size is within the margin. Agreement between methods doesn't show that they're right.", "quantities": [{"quantity": "the reaction's enthalpy at 298 K, in kJ/mol", "methods_and_checks": ["Single points, in Gaussian bases, on PBE0-D3(BJ) structures, with shared vibrational and spin–orbit terms. CCSD(T) is in a triple-zeta basis, with MP2's correction to quadruple zeta. A member may never have been made. The check that follows covers only the members that are marked as within it. On 16 measured enthalpies of reductive elimination (of H2, CH4, SiH4 or a halogen, mostly from groups 13 and 14), ωB97M-V is off by a mean of 11 kJ/mol (3.7%), and passes the marks that were set beforehand."], "members": [{"member": "Ti(OMe)3(OEt)", "ωB97M-V": 63.1, "PBE0-D3(BJ)": 78.2, "r²SCAN-D4": 72.1, "ωB97M(2)": 67.1, "CCSD(T)": 62.8}, {"member": "Zr(OMe)3(OEt)", "ωB97M-V": 60.8, "PBE0-D3(BJ)": 76.4, "r²SCAN-D4": 69.6, "ωB97M(2)": 64.3, "CCSD(T)": 59.2}, {"member": "Hf(OMe)3(OEt)", "ωB97M-V": 60.4, "PBE0-D3(BJ)": 75.0, "r²SCAN-D4": 68.0, "ωB97M(2)": 64.2, "CCSD(T)": 58.4}, {"member": "Si(OMe)3(OEt)", "ωB97M-V": 57.1, "PBE0-D3(BJ)": 68.6, "r²SCAN-D4": 62.0, "ωB97M(2)": 57.5, "CCSD(T)": 51.5}], "agreement": {"margin": 4.0, "all methods": {"on_each_member's_sign": {"agree": 4, "disagree": 0}, "on_each_pair's_order": {"agree": 1, "disagree": 0, "too_close_to_tell": 5}}, "PBE0-D3(BJ) against ωB97M-V": {"on_each_member's_sign": {"agree": 4, "disagree": 0}, "on_each_pair's_order": {"agree": 1, "disagree": 0, "too_close_to_tell": 5}, "mean_difference": 14.2, "mean_absolute_difference_as_percent_of_the_mean_size": 23.5, "mean_absolute_difference_in_changes_between_members_as_percent_of_their_mean_size": null}, "r²SCAN-D4 against ωB97M-V": {"on_each_member's_sign": {"agree": 4, "disagree": 0}, "on_each_pair's_order": {"agree": 1, "disagree": 0, "too_close_to_tell": 5}, "mean_difference": 7.57, "mean_absolute_difference_as_percent_of_the_mean_size": 12.6, "mean_absolute_difference_in_changes_between_members_as_percent_of_their_mean_size": null}, "ωB97M(2) against ωB97M-V": {"on_each_member's_sign": {"agree": 4, "disagree": 0}, "on_each_pair's_order": {"agree": 1, "disagree": 0, "too_close_to_tell": 5}, "mean_difference": 2.92, "mean_absolute_difference_as_percent_of_the_mean_size": 4.8, "mean_absolute_difference_in_changes_between_members_as_percent_of_their_mean_size": null}, "CCSD(T) against ωB97M-V": {"on_each_member's_sign": {"agree": 4, "disagree": 0}, "on_each_pair's_order": {"agree": 1, "disagree": 0, "too_close_to_tell": 5}, "mean_difference": -2.38, "mean_absolute_difference_as_percent_of_the_mean_size": 3.9, "mean_absolute_difference_in_changes_between_members_as_percent_of_their_mean_size": null}}}, {"quantity": "the saddle point's enthalpy over the separate reactants at 298 K, in kJ/mol", "methods_and_checks": ["Single points, in Gaussian bases, on PBE0-D3(BJ) structures, with shared vibrational and spin–orbit terms. CCSD(T) is in a triple-zeta basis, with MP2's correction to quadruple zeta. A member may never have been made. The check that follows covers only the members that are marked as within it. A check on 9 measured activation energies (of β-hydride elimination from alkyls of B, Al and Ga, and of the decay of SiH4, Si2H6 and GeH4) missed its marks, as only 5 gave a saddle in PBE0. With ωB97M-V added for such saddles, 9 of the same cases give one, and ωB97M-V is off by a mean of 10 kJ/mol (6.3%), and most on Si2H6, whose saddle lies under its products. Its changes between like molecules are 83% off, and too few are clear for a verdict."], "members": [{"member": "Ti(OMe)3(OEt)", "ωB97M-V": 265.5, "PBE0-D3(BJ)": 262.2, "r²SCAN-D4": 246.9, "ωB97M(2)": 263.3, "CCSD(T)": 266.4}, {"member": "Zr(OMe)3(OEt)", "ωB97M-V": 276.4, "PBE0-D3(BJ)": 272.1, "r²SCAN-D4": 256.9, "ωB97M(2)": 276.2, "CCSD(T)": 279.1}, {"member": "Hf(OMe)3(OEt)", "ωB97M-V": 275.1, "PBE0-D3(BJ)": 271.4, "r²SCAN-D4": 256.5, "ωB97M(2)": 274.8, "CCSD(T)": 279.6}, {"member": "Si(OMe)3(OEt)", "ωB97M-V": 259.9, "PBE0-D3(BJ)": 256.8, "r²SCAN-D4": 242.0, "ωB97M(2)": 261.5, "CCSD(T)": 265.3}], "agreement": {"margin": 4.0, "all methods": {"on_each_member's_sign": {"agree": 4, "disagree": 0}, "on_each_pair's_order": {"agree": 4, "disagree": 0, "too_close_to_tell": 2}}, "PBE0-D3(BJ) against ωB97M-V": {"on_each_member's_sign": {"agree": 4, "disagree": 0}, "on_each_pair's_order": {"agree": 5, "disagree": 0, "too_close_to_tell": 1}, "mean_difference": -3.6, "mean_absolute_difference_as_percent_of_the_mean_size": 1.3, "mean_absolute_difference_in_changes_between_members_as_percent_of_their_mean_size": 6.8}, "r²SCAN-D4 against ωB97M-V": {"on_each_member's_sign": {"agree": 4, "disagree": 0}, "on_each_pair's_order": {"agree": 5, "disagree": 0, "too_close_to_tell": 1}, "mean_difference": -18.6, "mean_absolute_difference_as_percent_of_the_mean_size": 6.9, "mean_absolute_difference_in_changes_between_members_as_percent_of_their_mean_size": 8.1}, "ωB97M(2) against ωB97M-V": {"on_each_member's_sign": {"agree": 4, "disagree": 0}, "on_each_pair's_order": {"agree": 4, "disagree": 0, "too_close_to_tell": 2}, "mean_difference": -0.275, "mean_absolute_difference_as_percent_of_the_mean_size": 0.4, "mean_absolute_difference_in_changes_between_members_as_percent_of_their_mean_size": 19.5}, "CCSD(T) against ωB97M-V": {"on_each_member's_sign": {"agree": 4, "disagree": 0}, "on_each_pair's_order": {"agree": 4, "disagree": 0, "too_close_to_tell": 2}, "mean_difference": 3.38, "mean_absolute_difference_as_percent_of_the_mean_size": 1.3, "mean_absolute_difference_in_changes_between_members_as_percent_of_their_mean_size": 25.9}}}]}